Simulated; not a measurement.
{"formula": "Li2MgBr4", "space_group": "Cmmm", "property": "electric field gradients and quadrupole couplings", "method": {"name": "r²SCAN", "program": "dft", "known_error": "In our tests on 74 crystals, 83 quadrupole couplings of various elements lay typically 10% from the measured ones, and within 25% four times in five, though small ones can be far off."}, "notes": ["The gradients are for atoms at rest. Vzz is the tensor's principal value of largest size. A coupling is the size of eQVzz/h, for the isotope's tabulated quadrupole moment Q (Stone, IAEA, INDC(NDS)-0833, 2021). A site's number counts its element's sites in the structure's order.", "The remaining notes are on the crystal's structure and ground state.", "The gap of a halide in r²SCAN is typically 25 to 35% too narrow, by our tests."], "caution": "The crystal's structure or ground state is in some doubt; see the notes after the results.", "structure": {"cell": {"a": 7.791, "b": 11.025, "c": 3.864}, "sites": [["Li", "4e", 0.25, 0.25, 0], ["Mg", "2c", 0.5, 0, 0.5], ["Br", "4g", 0.2615, 0, 0], ["Br", "4j", 0, 0.2579, 0.5]], "relaxed_in": "r²SCAN", "starting_structure": "a calculated one from the Materials Project"}, "values": {"sites": {"Li": {"Vzz_1e21_V_per_m2": 0.0}, "Mg": {"Vzz_1e21_V_per_m2": 0.126, "asymmetry": 0.16, "isotope": "25Mg", "quadrupole_coupling_size_MHz": 0.607, "highest_NQR_line_MHz": 0.181}, "Br1": {"Vzz_1e21_V_per_m2": 2.95, "asymmetry": 0.04, "Vzz_axis": "along c", "isotope": "79Br", "quadrupole_coupling_size_MHz": 22.0, "highest_NQR_line_MHz": 11.0}, "Br2": {"Vzz_1e21_V_per_m2": 1.56, "asymmetry": 0.61, "Vzz_axis": "along b (towards a neighbouring Mg)", "isotope": "79Br", "quadrupole_coupling_size_MHz": 11.6, "highest_NQR_line_MHz": 6.17}}}, "ground_state": {"method": "r²SCAN", "program": "dft", "energy_above_hull_meV_per_atom": 2, "magnetic_order": "none"}, "notes_on_the_results": {"notes": ["By Löwdin's projections, Br1's p orbital along the axis of Vzz holds 1.89 electrons, and the two across it 1.91 each on average; Br2's p orbital along the axis of Vzz holds 1.90 electrons, and the two across it 1.92 each on average. These counts move charge from anions to cations, so they compare only between sites with like neighbours, and to about 0.03 electron. In our tests an imbalance of under 0.2 electron followed the gradient poorly.", "At Li, Vzz is under 0.005 in size, and is counted as zero.", "The remaining notes are on the crystal's structure and ground state.", "Learned potentials relaxed some other structures of this formula and put them higher, and DFT didn't calculate them, so one may still be lower."]}, "run_times": {"this_property": ["r²SCAN single point with electric field gradients (7 atoms, 240 k-points): 5 s on 4 vCPUs (AMD EPYC).", "r²SCAN single point (7 atoms, 240 k-points): 7 s on 4 vCPUs (AMD EPYC).", "Together these used 48 vCPU-seconds."]}}